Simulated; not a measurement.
{"formula": "BaAu2Si2", "space_group": "Fddd", "property": "orbital make-up of the electronic states", "method": {"name": "r²SCAN, with Löwdin's projections of the states", "program": "our DFT code", "known_error": "In our tests on 61 crystals, our DFT code and VASP agreed within 0.05 eV on a centre and 1 point on a share nine times in ten, but another choice of orbitals often changes a share by 10 to 60% of itself, and typically moves a centre by 0.1 eV, or by 0.3 for an early metal's d and 0.7 for a metal's p."}, "notes": ["Our DFT code projects the states on free atoms' orbitals, made orthogonal by Löwdin's method, and our own script averages over energy, so counts and shares are approximate.", "A shell's centre is the mean energy of the middle 80% of its filled states, over all its element's atoms, and its marks are the means around their 10% and 90% points. Its count includes its share of the bonds, so a formally empty shell has one too.", "Energies are from the Fermi level, and states are counted down to −12 eV, or −17 for Ba 5p and Si 3p. A shell may have gaps between its marks, so its centre is a mean and needn't be a level. Weight in a distant band can pull a mark far out, and the centre too.", "Densities of states are of both spins, and are converged to about 5%, except beside narrow peaks and in dips. Those at the Fermi level are averaged over about 0.1 eV, so beside a steep edge they take in its tail.", "The rest of the states lies in shells that aren't named, such as most elements' outer s, or in no orbital, as between the atoms. Most metals' empty p shells aren't projected on, so their neighbours' counts and shares take in part of that weight.", "The empty d shell of Ba is projected on for the shares, and not for the counts.", "The d shell of Ba is wide enough to take in part of the neighbours' states, so its weight at the Fermi level can be too high.", "These states are calculated without spin–orbit coupling, which would split Au 5d and Ba 5p."], "structure": {"origin_choice": 2, "cell": {"a": 6.716, "b": 11.548, "c": 11.858}, "sites": [["Ba", "8a", 0.125, 0.125, 0.125], ["Au", "16f", 0.125, 0.4282, 0.125], ["Si", "16g", 0.125, 0.125, 0.5191]], "relaxed_in": "r²SCAN", "starting_structure": "a calculated one from the Alexandria database"}, "values": {"filled_shells": {"Ba 5p": {"electrons_per_atom": 6.0, "centre_eV": -13.76, "lower_mark_eV": -13.9, "upper_mark_eV": -13.2}, "Au 5d": {"electrons_per_atom": 9.6, "centre_eV": -5.31, "lower_mark_eV": -6.7, "upper_mark_eV": -3.8}, "Si 3p": {"electrons_per_atom": 3.2, "centre_eV": -3.54, "lower_mark_eV": -7.8, "upper_mark_eV": -0.6}}, "states_at_the_fermi_level_per_eV_per_atom": 0.29, "mean_states_per_eV_per_atom_in_ranges_from_the_fermi_level": {"−1.5 to 0 eV": 0.42, "−0.3 to 0 eV": 0.3, "0 to 0.3 eV": 0.38, "0 to 1.5 eV": 0.28}, "shares_at_the_fermi_level_percent": {"Si 3p": 39, "Ba 5d": 28, "Au 5d": 9, "the rest": 24}, "states_at_the_fermi_level_per_eV_per_atom_of_its_element": {"Ba 5d": 0.41, "Au 5d": 0.064, "Si 3p": 0.28}}, "ground_state": {"method": "r²SCAN", "program": "our DFT code", "energy_above_hull_meV_per_atom": 36, "magnetic_order": "none"}, "notes_on_the_results": {"notes": ["Within 1.5 eV of the Fermi level the density of states, per eV and atom and averaged over about 0.1 eV, is highest (0.55) at −0.75 eV. It stays above half of that from −1.83 to −0.08 eV, which reaches beyond those 1.5 eV. Within 1.5 eV of the Fermi level it is lowest (0.19) at +0.65 eV."]}, "run_times": {"this_property": ["Our DFT code, r²SCAN single point with density of states, 2 runs (10 atoms, 7×7×7 k-mesh, 13×13×13 k-mesh for the density of states): 29 to 34 s each on 16 vCPUs (AMD EPYC).", "Of these, the runs added for the analysis of the shells (methods run: r²SCAN) used 7.7 vCPU-minutes.", "Of these, the runs added for the analysis of the Fermi level (methods run: r²SCAN) used 9.1 vCPU-minutes.", "A calculation may also rest on runs that weren't added for it."]}}